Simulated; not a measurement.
{"material": "amorphous Ta₀.₉Sm₀.₁O₂.₄ on monolayer WS₂", "family": "amorphous insulators on monolayer channels", "design": {"channel": "WS2", "host": "Ta", "guest": "Sm", "share": 0.1, "nitrogen": 0}, "what": "one periodic stack of amorphous Ta₀.₉Sm₀.₁O₂.₄ and monolayer WS₂, with two interfaces", "formula": "Sm3Ta27W12H8O76S24", "method": "A stack is periodic, with one perfect trigonal prismatic sheet of 12 formula units between the two faces of a film of the insulator. The film was melted and quenched alone by the learned potential PET-MAD, with every mass set to 25 u, and four hydrogens on each face, which extra anions balance (two H₂O in an oxide). Restraints kept it within 21 Å, the anions apart, and each hydrogen on an anion near its face. That potential, with D3's dispersion, laid the sheet on the film and set the stack's height. Then r²SCAN+rVV10 relaxed its atoms for up to about eight steps at Γ, and r²SCAN at one other k-point lined up the sheet and the film's middle by the potentials at their atoms. The insulator's edges are medians over 6 cells of the glass alone, which PET-MAD quenched and r²SCAN relaxed. They are from PBE0 with 1/ε∞ of exact exchange, in one snapshot of PET-MAD's zero-point and 300 K vibrations. The sheet is cut from the 2H crystal, as r²SCAN+rVV10 relaxes that. Its edges are the free sheet's in HSE06, each moved as spin–orbit coupling moves r²SCAN's. The code is our DFT code, but for the crystal, the spin–orbit shifts and the glass's ε∞, which are VASP's.", "check_against_measurements": {"summary": "This method failed its check, against 20 barriers for holes by photoemission on MoS₂ and WS₂ of one or more layers. A change of insulator was 1.31 eV off (root mean square), where 0.5 was allowed and predicting no change gives 1.28. The values were 1.0 eV off, and the worst, one each of TiO₂ and ZnO, 2.5 eV. Three changes of channel on silica were 0.95 eV off, against 0.57. Six conduction edges by internal photoemission were from 0.4 eV too low to 1.4 eV too high. These figures are from before hydrogen was tethered to the anions in the melt. The channel's gap, which the barrier for electrons subtracts, is unchecked, as are the density, the permittivity and the bonds.", "properties": {}}, "known_limit": "Where our DFT code holds a lanthanide's 4f shell in the core, it uses pslibrary's PAW files with an added f projector. That projector was set by agreement with VASP, so a repeat in VASP isn't wholly independent.", "caveats": ["The barriers rest on the dipoles of the film's faces, which the potential and the assumed amount of hydrogen set, and the standard errors leave that out. The potential feels no long-range field, and nothing keeps a film unpolarised. So a stack's barriers are for the film's middle, between faces whose own can differ by 2 eV. An insulator that is grown on a sheet may meet it quite differently, and its screening of the sheet's gap isn't included.", "A stack has a gap if r²SCAN gives it over 0.3 eV at its one k-point. The others are averaged in, and the mean is unsound if they are the majority.", "The learned potential treated Sm as Y. DFT has Sm with its 4f shell in the core, so the edges leave out any 4f levels.", "By our own rule, a cell is partly crystallised if its cations' strongest Bragg peak is over half a perfect crystal's. Glassy ones have 0.15 to 0.4 of it, and some lie between.", "The hybrid's gaps of these glasses can miss those of real films by about 2 eV either way. Silica's is 9.9 eV against a measured 8.9 (Afanas'ev and Stesmans, 2000).", "The quick quench leaves defects in some films, such as molecules of water, or silicon with under four anions."], "this_stack": {"electron_barrier_ev": 0.633, "hole_barrier_ev": 2.952, "r2scan_gap_at_one_k_point_ev": 2.407}, "mean_of_all_stacks": {"electron_barrier_ev": 0.81, "hole_barrier_ev": 2.774, "percent_with_a_gap": 100.0}, "partly_crystallised": false, "strongest_bragg_peak_of_the_cations": 0.264, "closest_pair_across_without_hydrogen": {"atoms": "S–O", "angstrom": 3.0}, "hydrogens_on_no_anion": 0, "quench_ps": 13.8, "structure_from_learned_potential": {"lattice_angstrom": [[10.97, 0.0, 0.0], [-5.485, 9.5, 0.0], [0.0, 0.0, 24.332]], "sites_fractional": [["W", 0.158, 0.6576, 0.0647], ["S", 0.8236, 0.3242, 0.0001], ["S", 0.8247, 0.3241, 0.1277], ["W", 0.3241, 0.9903, 0.0653], ["S", 0.9911, 0.6572, 0.0006], ["S", 0.9911, 0.6577, 0.1287], ["W", 0.1581, 0.1575, 0.0646], ["S", 0.8247, 0.8241, 0.0002], ["S", 0.8238, 0.8248, 0.1283], ["W", 0.3249, 0.4913, 0.064], ["S", 0.9921, 0.1574, 0.0001], ["S", 0.9902, 0.1584, 0.1275], ["W", 0.4911, 0.8243, 0.0648], ["S", 0.1582, 0.4919, 0.9997], ["S", 0.1584, 0.4906, 0.1277], ["W", 0.4908, 0.3242, 0.065], ["S", 0.1584, 0.9906, 0.0007], ["S", 0.1575, 0.9914, 0.1291], ["W", 0.6575, 0.6573, 0.0642], ["S", 0.3244, 0.3238, 0.0002], ["S", 0.3238, 0.3253, 0.1287], ["W", 0.8238, 0.9909, 0.064], ["S", 0.4917, 0.6584, 1.0], ["S", 0.4909, 0.6572, 0.1285], ["W", 0.657, 0.1569, 0.0644], ["S", 0.3244, 0.8243, 0.001], ["S", 0.3242, 0.8237, 0.1293], ["W", 0.8242, 0.4912, 0.0645], ["S", 0.4894, 0.1569, 0.0013], ["S", 0.4915, 0.1578, 0.1292], ["W", 0.9912, 0.8243, 0.0647], ["S", 0.6573, 0.4899, 0.0004], ["S", 0.6583, 0.4919, 0.1288], ["W", 0.9917, 0.3248, 0.0635], ["S", 0.6573, 0.9911, 0.0001], ["S", 0.6582, 0.9915, 0.1287], ["O", 0.6439, 0.4977, 0.682], ["O", 0.6364, 0.0001, 0.8216], ["Ta", 0.3427, 0.616, 0.3245], ["O", 0.8092, 0.9277, 0.4719], ["Ta", 0.323, 0.0221, 0.2981], ["O", 0.2345, 0.6096, 0.5248], ["O", 0.3784, 0.9787, 0.6926], ["Ta", 0.6906, 0.695, 0.6466], ["Ta", 0.5279, 0.3568, 0.7425], ["Sm", 0.0057, 0.6071, 0.3024], ["O", 0.3548, 0.2493, 0.7813], ["O", 0.1167, 0.2124, 0.5006], ["O", 0.4983, 0.8974, 0.5013], ["O", 0.7999, 0.3904, 0.8582], ["O", 0.1639, 0.8403, 0.306], ["Ta", 0.5463, 0.4062, 0.606], ["O", 0.085, 0.3372, 0.7204], ["O", 0.6478, 0.1727, 0.4548], ["O", 0.311, 0.6578, 0.6995], ["O", 0.9773, 0.5984, 0.5484], ["Ta", 0.3634, 0.729, 0.4642], ["O", 0.8401, 0.2377, 0.7744], ["O", 0.1454, 0.2328, 0.365], ["O", 0.8657, 0.8321, 0.6752], ["O", 0.5022, 0.5479, 0.6129], ["O", 0.1066, 0.8539, 0.6921], ["Ta", 0.7998, 0.5717, 0.3937], ["Ta", 0.2279, 0.2936, 0.2993], ["O", 0.3699, 0.2986, 0.4667], ["Ta", 0.6539, 0.8923, 0.7679], ["O", 0.0832, 0.3983, 0.5789], ["O", 0.7842, 0.2793, 0.6705], ["O", 0.1659, 0.5779, 0.3425], ["O", 0.27, 0.4649, 0.7981], ["O", 0.4595, 0.0091, 0.265], ["Ta", 0.1837, 0.8406, 0.8335], ["O", 0.8201, 0.4091, 0.3614], ["O", 0.5824, 0.4844, 0.5217], ["Ta", 0.5958, 0.1318, 0.6822], ["O", 0.2387, 0.774, 0.7741], ["O", 0.0313, 0.6857, 0.8644], ["O", 0.9436, 0.5114, 0.7686], ["Ta", 0.2398, 0.792, 0.6931], ["O", 0.825, 0.6833, 0.4692], ["Ta", 0.7533, 0.2005, 0.8436], ["O", 0.338, 0.0307, 0.3744], ["O", 0.0205, 0.9274, 0.3686], ["Ta", 0.478, 0.4922, 0.461], ["O", 0.0751, 0.187, 0.8268], ["O", 0.7563, 0.5922, 0.596], ["O", 0.9838, 0.3667, 0.4639], ["Ta", 0.1335, 0.3897, 0.5045], ["O", 0.066, 0.186, 0.2547], ["O", 0.5942, 0.722, 0.7078], ["O", 0.2515, 0.8001, 0.4433], ["O", 0.8808, 0.1813, 0.8867], ["Ta", 0.8408, 0.5673, 0.8264], ["O", 0.8561, 0.1574, 0.3885], ["O", 0.0053, 0.6816, 0.3971], ["O", 0.2949, 0.4924, 0.4554], ["O", 0.396, 0.4312, 0.7142], ["O", 0.3184, 0.1889, 0.2777], ["O", 0.1159, 0.1017, 0.7157], ["O", 0.4852, 0.2486, 0.6648], ["Sm", 0.2515, 0.0852, 0.6518], ["O", 0.4002, 0.082, 0.5165], ["O", 0.5851, 0.2178, 0.752], ["Ta", 0.11, 0.5876, 0.5903], ["Ta", 0.5901, 0.1334, 0.5327], ["O", 0.0437, 0.5487, 0.6641], ["Ta", 0.8158, 0.2846, 0.4178], ["O", 0.5431, 0.0746, 0.6088], ["O", 0.4345, 0.7563, 0.2719], ["Ta", 0.2565, 0.1287, 0.5174], ["O", 0.6505, 0.4809, 0.7945], ["O", 0.6604, 0.3248, 0.5587], ["O", 0.0111, 0.4855, 0.2362], ["O", 0.531, 0.6896, 0.4902], ["Ta", 0.7918, 0.5501, 0.5209], ["O", 0.7747, 0.6407, 0.8826], ["O", 0.231, 0.4613, 0.2609], ["Ta", 0.944, 0.3843, 0.7194], ["Ta", 0.1461, 0.881, 0.3984], ["O", 0.5764, 0.1496, 0.8844], ["Sm", 0.9887, 0.0682, 0.4194], ["O", 0.3598, 0.2691, 0.5812], ["O", 0.3854, 0.4677, 0.3318], ["O", 0.7285, 0.0739, 0.541], ["O", 0.1484, 0.0182, 0.5751], ["O", 0.4266, 0.7186, 0.392], ["O", 0.146, 0.9939, 0.4602], ["O", 0.3301, 0.9383, 0.8821], ["O", 0.84, 0.9361, 0.7735], ["Ta", 0.3949, 0.5877, 0.7455], ["O", 0.6997, 0.8182, 0.5888], ["Ta", 0.6712, 0.8824, 0.5206], ["O", 0.6276, 0.9868, 0.7077], ["O", 0.8136, 0.6238, 0.3224], ["O", 0.7908, 0.4406, 0.4603], ["Ta", 0.9802, 0.8979, 0.7406], ["Ta", 0.1855, 0.2676, 0.7705], ["O", 0.6029, 0.524, 0.4044], ["O", 0.2457, 0.7703, 0.6134], ["O", 0.1236, 0.9541, 0.8027], ["O", 0.5074, 0.7255, 0.8003], ["O", 0.8982, 0.7204, 0.7729], ["H", 0.453, 0.854, 0.2667], ["H", 0.0362, 0.201, 0.2194], ["H", 0.9408, 0.422, 0.2109], ["H", 0.1427, 0.4572, 0.2473], ["H", 0.5692, 0.2268, 0.8995], ["H", 0.4312, 0.0211, 0.8827], ["H", 0.9637, 0.1812, 0.8674], ["H", 0.8284, 0.7071, 0.9109]]}, "structure_after_r2scan": {"lattice_angstrom": [[10.97, 0.0, 0.0], [-5.485, 9.5, 0.0], [0.0, 0.0, 24.332]], "sites_fractional": [["W", 0.1344, 0.6243, 0.0684], ["S", 0.8001, 0.2917, 0.004], ["S", 0.8011, 0.2907, 0.1325], ["W", 0.3006, 0.9574, 0.0687], ["S", 0.9675, 0.6244, 0.0041], ["S", 0.9682, 0.6256, 0.1333], ["W", 0.1346, 0.1246, 0.0684], ["S", 0.8016, 0.7916, 0.004], ["S", 0.8004, 0.7915, 0.1326], ["W", 0.3016, 0.4582, 0.0675], ["S", 0.9685, 0.1243, 0.0038], ["S", 0.967, 0.1246, 0.1323], ["W", 0.4678, 0.7911, 0.0683], ["S", 0.1344, 0.4584, 0.003], ["S", 0.136, 0.4574, 0.1318], ["W", 0.4675, 0.2913, 0.0687], ["S", 0.1346, 0.9577, 0.0039], ["S", 0.1344, 0.9584, 0.1333], ["W", 0.6341, 0.6242, 0.0681], ["S", 0.3012, 0.2906, 0.0036], ["S", 0.3009, 0.2923, 0.1328], ["W", 0.8005, 0.9583, 0.068], ["S", 0.4685, 0.6254, 0.0033], ["S", 0.4675, 0.624, 0.1326], ["W", 0.6336, 0.1241, 0.0684], ["S", 0.3007, 0.791, 0.0041], ["S", 0.3011, 0.7904, 0.1333], ["W", 0.8009, 0.4583, 0.0687], ["S", 0.4662, 0.124, 0.0045], ["S", 0.4673, 0.1246, 0.1332], ["W", 0.968, 0.7916, 0.0685], ["S", 0.6343, 0.457, 0.0038], ["S", 0.6341, 0.4583, 0.1331], ["W", 0.9681, 0.2915, 0.0677], ["S", 0.6337, 0.9583, 0.0035], ["S", 0.6341, 0.9577, 0.1329], ["O", 0.6566, 0.51, 0.6777], ["O", 0.6513, 0.0116, 0.8241], ["Ta", 0.3573, 0.6403, 0.3212], ["O", 0.8131, 0.9299, 0.4721], ["Ta", 0.3316, 0.0339, 0.2953], ["O", 0.2418, 0.6134, 0.5261], ["O", 0.387, 0.9885, 0.6902], ["Ta", 0.7036, 0.709, 0.644], ["Ta", 0.537, 0.3666, 0.7384], ["Sm", 0.0138, 0.634, 0.2878], ["O", 0.3616, 0.255, 0.7757], ["O", 0.1279, 0.2264, 0.5], ["O", 0.5026, 0.9065, 0.5003], ["O", 0.8027, 0.3999, 0.8589], ["O", 0.1704, 0.8642, 0.2837], ["Ta", 0.5597, 0.4221, 0.6028], ["O", 0.094, 0.3524, 0.7226], ["O", 0.6448, 0.1826, 0.4513], ["O", 0.3201, 0.6673, 0.6967], ["O", 0.9834, 0.6082, 0.5472], ["Ta", 0.369, 0.7349, 0.4641], ["O", 0.8481, 0.2505, 0.7766], ["O", 0.1614, 0.2566, 0.3687], ["O", 0.8779, 0.8434, 0.6734], ["O", 0.514, 0.5627, 0.6093], ["O", 0.1157, 0.8656, 0.6926], ["Ta", 0.8113, 0.5792, 0.3877], ["Ta", 0.2469, 0.3142, 0.303], ["O", 0.3793, 0.3116, 0.4636], ["Ta", 0.6604, 0.9036, 0.7687], ["O", 0.0766, 0.4019, 0.5752], ["O", 0.7938, 0.284, 0.67], ["O", 0.1873, 0.6253, 0.3333], ["O", 0.2926, 0.4757, 0.7964], ["O", 0.4751, 0.0255, 0.2667], ["Ta", 0.1911, 0.8471, 0.8331], ["O", 0.8146, 0.4103, 0.3577], ["O", 0.5946, 0.4995, 0.5167], ["Ta", 0.603, 0.139, 0.6796], ["O", 0.2448, 0.7821, 0.7725], ["O", 0.0353, 0.6928, 0.8628], ["O", 0.9422, 0.5195, 0.7677], ["Ta", 0.2476, 0.8017, 0.6919], ["O", 0.8456, 0.698, 0.4634], ["Ta", 0.7656, 0.2121, 0.8466], ["O", 0.3324, 0.0162, 0.3731], ["O", 0.0378, 0.9384, 0.3663], ["Ta", 0.4858, 0.5042, 0.4561], ["O", 0.0879, 0.2003, 0.8289], ["O", 0.7661, 0.6076, 0.5916], ["O", 0.9873, 0.3648, 0.4573], ["Ta", 0.1363, 0.4, 0.5016], ["O", 0.0849, 0.2025, 0.2588], ["O", 0.6064, 0.7289, 0.7068], ["O", 0.2441, 0.7956, 0.4478], ["O", 0.8982, 0.2021, 0.8899], ["Ta", 0.8444, 0.5764, 0.8276], ["O", 0.844, 0.1559, 0.3828], ["O", 0.0144, 0.6905, 0.3877], ["O", 0.3004, 0.5059, 0.4531], ["O", 0.4056, 0.4389, 0.7082], ["O", 0.339, 0.2113, 0.2826], ["O", 0.1134, 0.1116, 0.7173], ["O", 0.5014, 0.2616, 0.6603], ["Sm", 0.2581, 0.1015, 0.6534], ["O", 0.4035, 0.092, 0.5159], ["O", 0.5907, 0.2254, 0.7485], ["Ta", 0.1129, 0.5936, 0.5897], ["Ta", 0.5946, 0.1444, 0.5299], ["O", 0.0486, 0.5557, 0.6639], ["Ta", 0.8135, 0.288, 0.4136], ["O", 0.5551, 0.0817, 0.6058], ["O", 0.4685, 0.7809, 0.2714], ["Ta", 0.2635, 0.1457, 0.5175], ["O", 0.6558, 0.489, 0.7911], ["O", 0.6668, 0.3356, 0.5558], ["O", 0.0076, 0.4602, 0.2401], ["O", 0.5368, 0.6987, 0.4893], ["Ta", 0.8025, 0.564, 0.5156], ["O", 0.773, 0.6462, 0.8819], ["O", 0.2453, 0.4784, 0.263], ["Ta", 0.9487, 0.3934, 0.7199], ["Ta", 0.1532, 0.889, 0.4041], ["O", 0.5839, 0.1588, 0.8845], ["Sm", 0.9907, 0.0779, 0.4154], ["O", 0.3709, 0.2864, 0.5781], ["O", 0.3961, 0.4898, 0.3371], ["O", 0.7377, 0.0892, 0.5348], ["O", 0.1529, 0.0357, 0.5747], ["O", 0.4323, 0.7359, 0.3917], ["O", 0.1483, 0.0008, 0.4626], ["O", 0.3366, 0.9432, 0.882], ["O", 0.8461, 0.9443, 0.7732], ["Ta", 0.4084, 0.5977, 0.7407], ["O", 0.7064, 0.8359, 0.5893], ["Ta", 0.6764, 0.8939, 0.52], ["O", 0.6327, 0.9945, 0.7079], ["O", 0.8129, 0.6311, 0.3173], ["O", 0.804, 0.4509, 0.4578], ["Ta", 0.9854, 0.9059, 0.7412], ["Ta", 0.1936, 0.2784, 0.7712], ["O", 0.6165, 0.5356, 0.4024], ["O", 0.249, 0.7775, 0.6122], ["O", 0.1324, 0.9612, 0.8014], ["O", 0.5105, 0.7362, 0.7973], ["O", 0.9011, 0.7297, 0.7735], ["H", 0.4787, 0.8761, 0.2664], ["H", 0.0233, 0.2179, 0.2356], ["H", 0.9288, 0.3815, 0.2225], ["H", 0.1503, 0.4638, 0.2503], ["H", 0.578, 0.238, 0.8982], ["H", 0.4362, 0.0271, 0.8833], ["H", 0.9791, 0.1995, 0.8705], ["H", 0.8034, 0.7109, 0.9124]]}, "definitions": "The barrier for holes is the channel's valence edge less the insulator's, and that for electrons is the insulator's conduction edge less the channel's. By our own rule, the glass's valence edge passes over one filled level for every 20 anions, which in oxides usually puts it 0.2 to 0.7 eV under the highest, and with nitrogen can put it further. Its conduction edge passes over up to as many empty levels that are spread over fewer than ten atoms.", "run_times": ["r²SCAN and HSE06 on the channel in our DFT code, 2 runs (3 to 12 atoms): 22 to 28 s each on 16 vCPUs (AMD EPYC, Intel Xeon).", "melt, quench and vibrations of the glass with PET-MAD, 6 runs (102 atoms): 1,715 to 2,418 s each on 4 vCPUs (AMD EPYC).", "r²SCAN relaxation of the glass in our DFT code, 6 runs (102 atoms): 250 to 516 s each on 16 vCPUs (AMD EPYC, Intel Xeon).", "levels of the glass in our DFT code, once with HSE06 and twice with dielectric-dependent PBE0, 6 runs (102 atoms): 305 to 469 s each on 16 vCPUs (AMD EPYC, Intel Xeon).", "melt and quench of the film with PET-MAD, 16 runs (114 atoms): 1,420 to 2,032 s each on 4 vCPUs (AMD EPYC).", "relaxation of the sheet on the film with PET-MAD and D3, 16 runs (150 atoms): 316 to 597 s each on 4 vCPUs (AMD EPYC).", "r²SCAN+rVV10 relaxation of the stack in our DFT code, 16 runs (150 atoms): 61 to 243 s each on 16 vCPUs (AMD EPYC, Intel Xeon)."]}